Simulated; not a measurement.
{"formula": "HgIn2Te4", "space_group": "I-42m", "property": "the thermal expansion, the Grüneisen parameter, and the volume and bulk modulus when warm", "method": {"name": "quasi-harmonic phonons, starting from the crystal as relaxed in r²SCAN+rVV10", "program": "The DFT code; the learned potential PET-OMAD; the learned potential PET-MAD; the learned potential PET-OMat", "settings": {"functional": "PBEsol", "axes": false}, "run_in": "PBEsol", "by_quantity": ["bulk modulus: PBEsol, Reuss's bound at 300 K, on the crystal relaxed again in that", "Grüneisen parameter: PBEsol, quasi-harmonic to first order, at 300 K, on the crystal relaxed again in that", "heat capacity: PBEsol, quasi-harmonic to first order, at constant pressure, with the electrons' part, if any, at 300 K, on the crystal relaxed again in that", "linear thermal expansion: PBEsol, quasi-harmonic to first order, at 300 K, on the crystal relaxed again in that; a mean over directions", "mean linear thermal expansion: PBEsol, quasi-harmonic to first order, on the crystal relaxed again in that; a mean over directions"], "in_general": "Phonons at a few wavevectors are calculated with the crystal pulled and pushed, after relaxing it in the chosen functional. Grüneisen's relation gives the expansion, at the volume of 0 K. Further anharmonicity and magnetic disorder are left out. For 50 simple crystals at 300 K, PBEsol and r²SCAN were typically 5–10% off measurement, and one time in ten a quarter off (Adachi, 2009; Corruccini and Gniewek, 1961; others). The DFT code gives the forces and stresses. Our own scripts take the compliance and the phonons by finite differences, and sum over the modes. Learned potentials, on structures that they relaxed, usually guide the choice of wavevectors and swelling.", "caveats": ["Learned potentials only chose its wavevectors and screened its stability.", "Here the full approximation takes each frequency as a straight line in the strain. In our test on seven cubic crystals, a fifth to a third of its rise over the first-order value came from that simplification.", "This first-order formula was chosen here over the full quasi-harmonic one because it matched measured expansions better, and this crystal may have been among those compared.", "Two orderings of Hg and In have been reported. This is the one in I-42m, and the one in I-4 is calculated apart."]}, "caution": "Some of these results are doubtful; see the notes after them.", "structure": {"cell": {"a": 6.217, "c": 12.663}, "sites": [["Hg", "2a", 0, 0, 0], ["In", "4d", 0, 0.5, 0.25], ["Te", "8i", 0.2794, 0.2794, 0.1131]], "relaxed_in": "r²SCAN+rVV10", "starting_structure": "a guess, made by ordering Hg and In as in a defect stannite, in the cell of an entry of the Crystallography Open Database"}, "values": {"mean_linear_thermal_expansion_at_300_K_by_PBEsol_in_10⁻⁶/K": 10.0, "mean_linear_thermal_expansion_from_300_to_1000_K_by_PBEsol_in_10⁻⁶/K": 10.2, "mean_Grüneisen_parameter_at_300_K_by_PBEsol": 0.7, "thermal_pressure_coefficient_at_300_K_by_PBEsol_in_MPa/K": 0.83, "Reuss_bulk_modulus_at_300_K_by_PBEsol_in_GPa": "26.4 (and 28.0 at 0 K without vibrations)", "heat_capacity_at_constant_pressure_at_300_K_by_PBEsol_in_J/(K·mol_of_atoms)": 24.5, "volume_at_300_K_with_vibrations_by_PBEsol_in_Å³_per_atom": "34.53 (and 34.21 without them)", "mean_linear_thermal_expansion_at_300_K_in_the_full_quasi-harmonic_approximation_by_PBEsol_in_10⁻⁶/K": 10.6, "share_of_the_positive_part_of_the_expansion_at_300_K_that_modes_with_a_negative_Grüneisen_parameter_cancel_by_PBEsol_in_%": 2}, "notes_on_the_results": {"notes": ["Thermal expansion, quasi-harmonic to first order, in the DFT code with PBEsol, after relaxing the crystal again in that method, to 34.21 Å³ per atom. The phonons are frozen waves at 3 special wavevectors, in supercells of up to 28 atoms, with the crystal pulled and pushed by up to 0.8%. As a check, another set that samples the zone more coarsely (3 special wavevectors, in supercells of up to 28 atoms) gives a mean coefficient of 9.7 × 10⁻⁶/K and a mean Grüneisen parameter of 0.68. Both sets were chosen by the learned potentials PET-OMAD and PET-MAD, which give 13.5 and 9.9 × 10⁻⁶/K for the mean coefficient, on structures that the potentials relaxed and DFT didn't.", "At 300 K the mean linear coefficient is 10.0 × 10⁻⁶/K. The mean coefficient is 8.1 at 100 K, 9.7 at 200 K, 10.1 at 400 K, 10.2 at 500 K, 10.2 at 700 K, 10.2 at 1000 K and 10.3 at 1300 K, and averages 10.2 from 300 to 1000 K. The modes and the stiffness are kept as at 0 K, so a real crystal's coefficient usually rises further when hot.", "At 300 K the coefficient is the mean Grüneisen parameter, 0.70, times the heat capacity, 1.18 J/(K cm³), over three times the bulk modulus, 27.6 GPa by Reuss's bound, all at the volume that zero-point motion gives at 0 K. The first two multiply to the thermal pressure coefficient, by which the pressure rises at fixed volume: 0.83 MPa/K. The full quasi-harmonic approximation, which lets the crystal soften as it swells, gives 10.6 × 10⁻⁶/K, and in insulators tends to overshoot. Here the full approximation takes each frequency as a straight line in the strain. In our test on seven cubic crystals, a fifth to a third of its rise over the first-order value came from that simplification.", "The lowest third of the modes, at 38 cm⁻¹ on average and with 46% of their kinetic energy on Te, have a Grüneisen parameter of 0.41, and add 2.0 × 10⁻⁶/K to the mean coefficient. For the middle third (98 cm⁻¹, 77% on Te) those are 0.81 and 3.9, and for the highest (156 cm⁻¹, 49% on Te) 0.88 and 4.1. In the coarser set of wavevectors the parameters differ from these by up to 0.13, and the frequencies by up to 1%. Modes with a negative Grüneisen parameter cancel 2% of what the rest adds. In the coarser set that share is 11%.", "Zero-point motion changes the static crystal's volume by +0.25%, and warming to 300 K by a further +0.70%, which makes 34.53 Å³ per atom. That takes the bulk modulus from the static crystal's 28.0 GPa to 26.4. The heat capacity at 300 K is 24.4 J/(K·mol of atoms) at constant volume, and 24.5 at constant pressure.", "The calculated modes' frequencies follow, in cm⁻¹ at the volume of 0 K, with each one's Grüneisen parameter under an even pressure in brackets. At q = (1/4, 0, 1/4), which stands for 25.0% of the zone: 19 (1.08), 25 (1.27), 32 (1.50), 43 (0.02), 45 (−0.20), 46 (0.40), 49 (0.29), 58 (0.00), 62 (0.30), 96 (1.55), 109 (0.70), 115 (0.87), 117 (0.95), 126 (1.06), 128 (1.03), 152 (0.86), 154 (0.83), 156 (0.84), 162 (0.78), 166 (1.07), 173 (0.70). At q = (1/4, 0, 3/4), which stands for 25.0% of the zone: 26 (0.54), 31 (0.88), 35 (0.02), 42 (0.48), 43 (0.30), 47 (−0.51), 52 (1.59), 58 (−0.25), 62 (0.55), 99 (1.28), 107 (0.91), 111 (0.59), 119 (1.05), 125 (1.09), 127 (1.05), 151 (0.87), 154 (0.90), 156 (0.80), 160 (0.80), 164 (1.02), 178 (0.69). At q = (1/2, 1/4, 1/4), which stands for 50.0% of the zone: 27 (0.62), 30 (0.60), 32 (−0.02), 40 (−0.02), 43 (0.26), 45 (−0.10), 48 (0.63), 60 (0.24), 67 (1.17), 103 (0.95), 107 (0.99), 114 (0.87), 114 (0.78), 126 (1.07), 128 (1.08), 152 (0.86), 153 (0.82), 156 (0.89), 159 (0.82), 168 (0.87), 172 (0.87). Here q is in the reciprocal axes of the conventional cell.", "In DFT the crystal is stable at the wavevectors that were calculated, near the volume that zero-point motion gives it, and hasn't been tested elsewhere. It is stable throughout the zone in the learned potentials PET-OMAD, PET-MAD and PET-OMat, on structures that the potentials relaxed and DFT didn't. Left out are defects, melting and other changes of phase, and any anharmonicity beyond the modes' shift with strain."]}, "run_times": {"this_calculation": ["PBEsol single point, 15 runs (7 atoms): from 3 s (36 k-points) to 25 s (245 k-points) on 4 vCPUs, summing to 4.2 min.", "PBEsol single point, 112 runs (28 atoms): from 42 s (60 k-points) to 3.0 min (64 k-points) on 16 vCPUs, summing to 2.4 h.", "PBEsol relaxation (7 atoms, 75 k-points, 5 steps): 50 s on 4 vCPUs (Intel Xeon).", "The learned potential PET-OMAD, relaxation, and quasi-harmonic phonons in supercells (7-atom unit cell): 51 s on 4 vCPUs (AMD EPYC).", "The learned potential PET-MAD, relaxation, and quasi-harmonic phonons in supercells (7-atom unit cell): 67 s on 4 vCPUs (AMD EPYC).", "The learned potential PET-OMat, relaxation, and quasi-harmonic phonons in supercells (7-atom unit cell): 49 s on 4 vCPUs (AMD EPYC).", "Together these used 39 vCPU-hours."]}}